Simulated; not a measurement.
{"formula": "Ca2MgAu2", "space_group": "P4/mbm", "property": "orbital make-up of the electronic states", "method": {"name": "r²SCAN, with Löwdin's projections of the states", "program": "our DFT code", "known_error": "In our tests on 61 crystals, our DFT code and VASP agreed within 0.05 eV on a centre and 1 point on a share nine times in ten, but another choice of orbitals often changes a share by 10 to 60% of itself, and typically moves a centre by 0.1 eV, or by 0.3 for an early metal's d and 0.7 for a metal's p."}, "notes": ["Our DFT code projects the states on free atoms' orbitals, made orthogonal by Löwdin's method, and our own script averages over energy, so counts and shares are approximate.", "A shell's centre is the mean energy of the middle 80% of its filled states, over all its element's atoms, and its marks are the means around their 10% and 90% points. Its count includes its share of the bonds, so a formally empty shell has one too.", "Energies are from the Fermi level, and states are counted down to −12 eV. A shell may have gaps between its marks, so its centre is a mean and needn't be a level. Weight in a distant band can pull a mark far out, and the centre too.", "Densities of states are of both spins, and are converged to about 5%, except beside narrow peaks and in dips. Those at the Fermi level are averaged over about 0.1 eV, so beside a steep edge they take in its tail.", "The empty d shell of Ca is projected on for the shares, and not for the counts.", "The d shell of Ca is wide enough to take in part of the neighbours' states, so its weight at the Fermi level can be too high.", "These states are calculated without spin–orbit coupling, which would split Au 5d."], "caution": "Some of these results are doubtful; see the notes after them.", "values": {"filled_shells": {"Au 5d": {"electrons_per_atom": 9.9, "centre_eV": -4.93, "lower_mark_eV": -5.5, "upper_mark_eV": -4.3}}, "states_at_the_fermi_level_per_eV_per_atom": 0.52, "mean_states_per_eV_per_atom_in_ranges_from_the_fermi_level": {"−1.5 to 0 eV": 0.33, "−0.3 to 0 eV": 0.43, "0 to 0.3 eV": 0.56, "0 to 1.5 eV": 0.64}, "shares_at_the_fermi_level_percent": {"Ca 3d": 35, "Au 5d": 3, "the rest": 62}, "states_at_the_fermi_level_per_eV_per_atom_of_its_element": {"Ca 3d": 0.45, "Au 5d": 0.038}}, "structure": {"cell": {"a": 7.673, "c": 4.159}, "sites": [["Ca", "4g", 0.1673, 0.6673, 0], ["Mg", "2b", 0, 0, 0.5], ["Au", "4h", 0.365, 0.865, 0.5]], "relaxed_in": "r²SCAN", "starting_structure": "a calculated one from the Alexandria database"}, "ground_state": {"method": "r²SCAN", "program": "our DFT code", "energy_above_hull_meV_per_atom": 39, "magnetic_order": "none"}, "notes_on_the_results": {"notes": ["Within 1.5 eV of the Fermi level the density of states, per eV and atom and averaged over about 0.1 eV, is highest (0.84) at +0.70 eV. Within 1.5 eV of the Fermi level it is lowest (0.27) at −1.35 eV.", "The rest of the states lies in shells that aren't named, such as most elements' outer s, or in no orbital, as between the atoms. At the Fermi level it is so large that the named shells are a poor description. Most metals' empty p shells aren't projected on, so their neighbours' counts and shares take in part of that weight."]}, "run_times": {"this_property": ["Our DFT code, r²SCAN single point with density of states, 2 runs (10 atoms, 225 k-points, 1,296-point k-mesh for the density of states): 15 to 16 s each on 16 vCPUs (AMD EPYC).", "Of these, the runs added for the analysis of the shells (methods run: r²SCAN) used 4.3 vCPU-minutes.", "Of these, the runs added for the analysis of the Fermi level (methods run: r²SCAN) used 4.0 vCPU-minutes.", "A calculation may also rest on runs that weren't added for it."]}}